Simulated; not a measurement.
{"formula": "BaB2Se4", "space_group": "Cccm", "property": "point defect", "of": {"defect": "Eu on Ba's site"}, "method": {"name": "HSE06 supercell at one k-point, with the atoms held where r²SCAN+rVV10 left them after a search in PBEsol, and corrected for its size", "program": "VASP 6.6.1, with our DFT code for the band gap and the permittivities, and pydefect 0.10.1 for the correction", "known_error": "Levels of a 4f shell weren't checked against measurement, but in r²SCAN Eu's lay 1.1 and 2.9 eV nearer the valence band, in two crystals, than an empirical model of spectra puts them."}, "notes": ["Charges from +3 to −1 were calculated, in a supercell of 56 atoms whose images lie 11.1 Å apart. There, at one mean-value k-point, away from Γ, VASP relaxed 17 defect structures with PBEsol, and then, with r²SCAN+rVV10, the best at each charge that the defect held. A relaxation stops, often at its first step in the second functional, once it is predicted to gain under 4 meV more in the first or 8 meV in the second, and that gain is counted. One that runs out of steps may have up to 50 meV left. The size correction (after Kumagai and Oba) uses a static permittivity of 7.5 to 9.9 by axis.", "Each charge's spin was set by Hund's rule.", "The remaining notes are on the crystal's structure and ground state.", "The crystal lies 16 meV per atom above another structure of this formula, one built by analogy with a form of BaB₂S₄, in space group Cc.", "The gap in r²SCAN+rVV10 is typically 20 to 30% too narrow, by our tests."], "caution": "Some of these results are doubtful; see the notes after them.", "structure": {"cell": {"a": 5.542, "b": 11.079, "c": 11.089}, "sites": [["Ba", "4a", 0, 0, 0.25], ["B", "8l", 0.0002, 0.2517, 0], ["Se", "8k", 0.25, 0.25, 0.1393], ["Se", "8l", 0.2495, 0.8894, 0]], "relaxed_in": "r²SCAN+rVV10", "starting_structure": "a calculated one, made by putting other elements into a structure from the Materials Project or the Crystallography Open Database and relaxing it with the learned potential PET-OMat"}, "values": {"stable_charges": null, "transition_levels": null}, "ground_state": {"method": "r²SCAN+rVV10", "program": "our DFT code", "energy_above_hull_meV_per_atom": 16, "magnetic_order": "none"}, "notes_on_the_results": {"notes": ["VASP then ran HSE06 on two of the defect's structures and on the perfect cell, with the atoms held. Those are the states that were stable in r²SCAN or might become so, with any other spin that lay lowest in PBEsol but that neither of the two could hold, and the hybrid hasn't tested any other charge. The valence-band top is the perfect cell's highest level, moved by r²SCAN's step from its k-point to the true top, and the gap of 2.5 eV is HSE06's by our DFT code.", "Its levels in HSE06 aren't settled, since not every run finished soundly.", "Counting from the valence-band top, the study from r²SCAN+rVV10's energies, in the same gap, has (+1/0) at 0.42 eV.", "These further numbers aren't settled. HSE06 has only a state at a charge of 0, and so no level."]}, "run_times": {"this_property": ["Our DFT code, r²SCAN single point, 2 runs (14 atoms): 9 s (24 k-points) and 20 s (144 k-points) on 4 vCPUs (AMD EPYC).", "Our DFT code, r²SCAN single point with band energies (14 atoms, 24 k-points, bands at 56 k-points): 12 s on 16 vCPUs (AMD EPYC).", "Our DFT code, r²SCAN single point with band energies, 2 runs (14 atoms): 12 s (81 k-points, bands at 4 k-points) and 13 s (24 k-points, bands at 8 k-points) on 4 vCPUs.", "Our DFT code, HSE06 single point with band energies (14 atoms, 24 k-points, bands at 1 k-point): 96 s on 16 vCPUs (Intel Xeon).", "Our DFT code, r²SCAN DFPT Γ-point phonons, permittivity and Born charges with their ground state (14 atoms, 48 k-points, further k-points of its own for the field's response): 2.6 min on 16 vCPUs (Intel Xeon).", "pydefect, finite-size charge corrections, 16 runs: 2 to 3 s each on 4 vCPUs (AMD EPYC), summing to 35 s.", "Its runs, timed or not, include those on the perfect crystal, and the semilocal search for the defect's structures."]}}